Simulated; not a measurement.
{"formula": "Y8Zn2In", "space_group": "C2/m", "property": "magnetic ground state among collinear orders", "method": {"name": "r²SCAN", "program": "dft", "known_error": "On metals with no moment on V to Ni or in an f shell in our tests, it told rightly whether a magnet has a net moment or is an antiferromagnet in 4 of 7, gave moments to 7 of 18 that have no magnetic order, and made weak magnets' moments several times too large. Its competing phases and elements may have used any of our builds. Put on one zero, their energies agreed within 0.13 meV per atom in nine of ten, but about one magnetic run in fifty ended in another state."}, "values": {"magnetic_order": "none", "kind_of_order_is_decided_in_this_method": true, "net_moment_μB_per_formula_unit": 0.0}, "structure": {"cell": {"a": 16.279, "b": 5.17, "c": 8.312, "beta": 118.5}, "sites": [["Y", "4i", 0.108, 0, 0.463], ["Y", "4i", 0.1853, 0, 0.967], ["Y", "4i", 0.3485, 0, 0.7863], ["Y", "4i", 0.4366, 0, 0.2759], ["Zn", "4i", 0.2853, 0, 0.3789], ["In", "2a", 0, 0, 0]], "relaxed_in": "r²SCAN", "starting_structure": "a calculated one from the Alexandria database"}, "ground_state": {"method": "r²SCAN", "program": "dft", "energy_above_hull_meV_per_atom": 47}, "notes_on_the_results": {"notes": ["No lower state came from starting with parallel or opposed spins."]}}